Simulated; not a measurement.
{"formula": "SrCu2SnSe4", "space_group": "I222", "property": "refractive index and optical absorption", "method": {"name": "r²SCAN+rVV10 by independent particles, moved to HSE06's gap, without excitons, local fields, phonons or spin–orbit coupling", "program": "dft", "known_error": "In our tests on 54 crystals with direct gaps over 1.2 eV, it missed the refractive index measured below the gap by 3% on average, while Abbe numbers were about a quarter too high, and absorption near the edge was often only half the measured."}, "notes": ["The onsets share the error of HSE06's gap. In our tests on 80 compounds of Cu or Ag, HSE06 missed the measured gap by 0.35 eV on average, and was usually too narrow.", "Coordinates of k are in the reciprocal axes of the conventional cell.", "The remaining notes are on the crystal's structure and ground state.", "r²SCAN+rVV10 puts Cu's and Ag's filled d levels too high, so such a compound's gap is typically 0.6 to 1.1 eV too narrow, and can close."], "caution": "Some of these results are doubtful; see the notes after them.", "values": {"refractive_index_at_long_wavelengths": 2.75, "electronic_permittivity": 7.56, "refractive_index_at_589_nm": 3.2, "refractive_index_at_589_nm_by_polarisation": {"along a": 3.42, "along b": 3.17, "along c": 2.99}, "birefringence_at_long_wavelengths": 0.27, "birefringence_at_589_nm": 0.438, "abbe_number": null, "onset_of_direct_absorption_at_1_per_μm_eV": 1.72, "onset_above_band_gap_eV": 0.63, "onset_of_direct_absorption_at_10_per_μm_eV": 2.34, "direct_absorption_at_589_nm_per_μm": 3.4, "efficiency_of_an_ideal_solar_cell_0.5_μm_thick_by_direct_absorption_percent": 20.8}, "structure": {"cell": {"a": 6.676, "b": 7.418, "c": 8.048}, "sites": [["Sr", "2a", 0, 0, 0], ["Cu", "4j", 0, 0.5, 0.1625], ["Sn", "2c", 0, 0, 0.5], ["Se", "8k", 0.2273, 0.1907, 0.3167]], "relaxed_in": "r²SCAN+rVV10", "starting_structure": "a calculated one from the Alexandria database"}, "ground_state": {"method": "r²SCAN+rVV10", "program": "dft", "energy_above_hull_meV_per_atom": 80, "magnetic_order": "none"}, "notes_on_the_results": {"notes": ["Every transition is moved up by 0.71 eV, which makes the least direct gap 1.08 eV, as in HSE06. That is also its band gap.", "The transition across r²SCAN+rVV10's least direct gap, at the zone-boundary point k = (0, 0, 1), is weak: its Kane energy 2|p|²/m is 0.11 eV, as a mean over polarisations (0.00 along a, 0.00 along b and 0.32 along c). The first transition at that point whose mean Kane energy is 1 eV or more lies 1.49 eV higher.", "Direct absorption that is under 1 per μm, but can still matter in a thick piece, begins at the least direct gap of 1.08 eV.", "Some polarisation reaches 1 per μm at 1.14 eV, but from 1.32 to 1.56 eV none does, and only at 1.99 eV do they all. By axis, it is first reached at 1.57 eV along a, 1.99 eV along b and 1.14 eV along c. In between, the strongest absorption falls back to 0.86 per μm, at 1.52 eV.", "Up to 8 eV, the mean ε₂, smoothed by 0.1 eV, has peaks of 3.6 at 2.5 eV, 8.9 at 3.4 eV, 8.5 at 5.0 eV and 9.0 at 6.5 eV.", "Light of 589 nm lies above the direct gap, so the index there is the real part of a complex one, which we haven't tested and which can change fast with the wavelength. The mean index doesn't rise from 656 nm to 486, where it is 3.07 and 2.97, so it has no Abbe number.", "Sunlight (AM1.5G) offers 44.5 mA/cm² above the band gap of 1.08 eV, of which a film 500 nm thick on a mirror, with no reflection at its front, absorbs 28.9. With only the radiative loss of a perfect absorber with that gap, a film's efficiency would be 20.8%. That is as uncertain as the absorption near the edge.", "The shift exceeds the gap that it corrects, so the strength of the absorption near the edge is uncertain.", "A weaker band lies below the main absorption, and the onset at 1 per μm may be either's."]}, "run_times": {"this_property": ["HSE06 single point with band energies (8 atoms, 96 k-points, bands at 2 k-points): 40 s on 16 vCPUs (AMD EPYC).", "r²SCAN+rVV10 single point with independent-particle optics (8 atoms, 192 k-points, 48-point k-mesh for the optics, 105 bands, k·p interpolation between the k-points): 67 s on 4 vCPUs (AMD EPYC).", "r²SCAN+rVV10 single point with independent-particle optics (8 atoms, 192 k-points, 1 k-point for the optics, 16 empty bands): 45 s on 4 vCPUs (AMD EPYC).", "Together these used 18 vCPU-minutes."]}}